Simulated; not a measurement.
{"series": "Defects on Si's site in 3C-SiC, at a charge of +1, as scatterers of heat", "what_changes": "the guest", "about": "These values are gathered from the members' own records, and the series may have further members that aren't given here. A pair of members is compared in the methods that have both. The methods disagree on it if two put it in opposite orders, each by more than any stated margin, and it's otherwise too close to tell if one is within that margin. Signs are counted likewise. A percentage is null where the mean size is within the margin. Agreement between methods doesn't show that they're right.", "quantities": [{"quantity": "the thermal resistivity that 1e20 defects per cm³ add at 300 K, in m K/kW", "methods_and_checks": ["Each value is from VASP's force constants in that method, our T-matrix for one defect, and phono3py's Boltzmann equation, with our own sum over the three lowest branches. HSE06 and PBEsol take part of their force constants from r²SCAN, so the three aren't independent. Scattering by free carriers is left out, and for dopants that give them the measured added resistivity is typically four times r²SCAN's. For other impurities r²SCAN's is typically off by a factor of 1.6, either way. Both missed our pass mark of 1.5. Defects nearly always lower the conductivity, so the tally of signs says little here."], "members": [{"member": "P", "r²SCAN": 0.102, "HSE06": 0.11, "PBEsol": 0.118}, {"member": "K", "r²SCAN": 3.38, "HSE06": 3.37}, {"member": "Ca", "r²SCAN": 3.98, "HSE06": 3.95, "PBEsol": 3.87}, {"member": "V", "r²SCAN": 1.69, "HSE06": 1.66, "PBEsol": 1.89}, {"member": "Cr", "r²SCAN": 1.81}, {"member": "Mn", "r²SCAN": 1.84, "HSE06": 1.92, "PBEsol": 1.99}, {"member": "Fe", "r²SCAN": 1.96, "HSE06": 2.07}, {"member": "Co", "r²SCAN": 1.91, "HSE06": 1.85, "PBEsol": 2.12}, {"member": "As", "r²SCAN": 2.05, "HSE06": 2.01, "PBEsol": 2.2}, {"member": "Y", "r²SCAN": 4.69}, {"member": "Nb", "r²SCAN": 3.22, "HSE06": 3.19, "PBEsol": 3.55}, {"member": "Rh", "r²SCAN": 3.06, "HSE06": 3.04, "PBEsol": 3.37}, {"member": "Cd", "r²SCAN": 3.68, "HSE06": 3.68, "PBEsol": 4.03}, {"member": "Sb", "r²SCAN": 3.31, "HSE06": 3.27, "PBEsol": 3.54}, {"member": "Ta", "r²SCAN": 4.75, "HSE06": 4.66, "PBEsol": 5.05}, {"member": "W", "note": "It's rough in r²SCAN and HSE06, for a reason that its own record gives.", "r²SCAN": 5.6, "HSE06": 5.31}, {"member": "Re", "r²SCAN": 4.53, "HSE06": 4.42, "PBEsol": 4.82}, {"member": "Ir", "r²SCAN": 4.32, "HSE06": 4.25, "PBEsol": 4.6}, {"member": "Pt", "note": "It's rough in r²SCAN, for a reason that its own record gives.", "r²SCAN": 10.1}, {"member": "Bi", "r²SCAN": 4.51, "HSE06": 4.42, "PBEsol": 4.68}], "agreement": {"all methods": {"on_each_member's_sign": {"agree": 17, "disagree": 0}, "on_each_pair's_order": {"agree": 131, "disagree": 4, "too_close_to_tell": 1}}, "HSE06 against r²SCAN": {"on_each_member's_sign": {"agree": 17, "disagree": 0}, "on_each_pair's_order": {"agree": 133, "disagree": 2, "too_close_to_tell": 1}, "mean_difference": -0.0419, "mean_absolute_difference_as_percent_of_the_mean_size": 2.1, "mean_absolute_difference_in_changes_between_members_as_percent_of_their_mean_size": 5.4}, "PBEsol against r²SCAN": {"on_each_member's_sign": {"agree": 14, "disagree": 0}, "on_each_pair's_order": {"agree": 89, "disagree": 2}, "mean_difference": 0.205, "mean_absolute_difference_as_percent_of_the_mean_size": 7.2, "mean_absolute_difference_in_changes_between_members_as_percent_of_their_mean_size": 8.9}}}, {"quantity": "the fall in the conductivity, as a mean over directions, at 300 K with 1e20 defects per cm³, in per cent", "methods_and_checks": ["Each value is from VASP's force constants in that method, our T-matrix for one defect, and phono3py's Boltzmann equation, with our own sum over the three lowest branches. HSE06 and PBEsol take part of their force constants from r²SCAN, so the three aren't independent. Scattering by free carriers is left out, and for dopants that give them the measured added resistivity is typically four times r²SCAN's. For other impurities r²SCAN's is typically off by a factor of 1.6, either way. Both missed our pass mark of 1.5. Defects nearly always lower the conductivity, so the tally of signs says little here."], "members": [{"member": "P", "r²SCAN": 4.6, "HSE06": 5.4, "PBEsol": 5.2}, {"member": "K", "r²SCAN": 61.7, "HSE06": 63.6}, {"member": "Ca", "r²SCAN": 65.5, "HSE06": 67.1, "PBEsol": 64.2}, {"member": "V", "r²SCAN": 44.7, "HSE06": 46.1, "PBEsol": 46.6}, {"member": "Cr", "r²SCAN": 46.3}, {"member": "Mn", "r²SCAN": 46.8, "HSE06": 49.8, "PBEsol": 48.0}, {"member": "Fe", "r²SCAN": 48.3, "HSE06": 51.7}, {"member": "Co", "r²SCAN": 47.7, "HSE06": 48.9, "PBEsol": 49.6}, {"member": "As", "r²SCAN": 49.5, "HSE06": 50.9, "PBEsol": 50.4}, {"member": "Y", "r²SCAN": 69.1}, {"member": "Nb", "r²SCAN": 60.6, "HSE06": 62.3, "PBEsol": 62.2}, {"member": "Rh", "r²SCAN": 59.3, "HSE06": 61.1, "PBEsol": 60.9}, {"member": "Cd", "r²SCAN": 63.7, "HSE06": 65.6, "PBEsol": 65.1}, {"member": "Sb", "r²SCAN": 61.2, "HSE06": 62.8, "PBEsol": 62.1}, {"member": "Ta", "r²SCAN": 69.4, "HSE06": 70.7, "PBEsol": 70.0}, {"member": "W", "note": "It's rough in r²SCAN and HSE06, for a reason that its own record gives.", "r²SCAN": 72.8, "HSE06": 73.3}, {"member": "Re", "r²SCAN": 68.3, "HSE06": 69.6, "PBEsol": 69.0}, {"member": "Ir", "r²SCAN": 67.3, "HSE06": 68.7, "PBEsol": 68.0}, {"member": "Pt", "note": "It's rough in r²SCAN, for a reason that its own record gives.", "r²SCAN": 82.7}, {"member": "Bi", "r²SCAN": 68.3, "HSE06": 69.6, "PBEsol": 68.4}], "agreement": {"margin": 1.0, "all methods": {"on_each_member's_sign": {"agree": 17, "disagree": 0}, "on_each_pair's_order": {"agree": 125, "disagree": 0, "too_close_to_tell": 11}}, "HSE06 against r²SCAN": {"on_each_member's_sign": {"agree": 17, "disagree": 0}, "on_each_pair's_order": {"agree": 128, "disagree": 0, "too_close_to_tell": 8}, "mean_difference": 1.62, "mean_absolute_difference_as_percent_of_the_mean_size": 2.9, "mean_absolute_difference_in_changes_between_members_as_percent_of_their_mean_size": 4.6}, "PBEsol against r²SCAN": {"on_each_member's_sign": {"agree": 14, "disagree": 0}, "on_each_pair's_order": {"agree": 83, "disagree": 0, "too_close_to_tell": 8}, "mean_difference": 0.914, "mean_absolute_difference_as_percent_of_the_mean_size": 2.0, "mean_absolute_difference_in_changes_between_members_as_percent_of_their_mean_size": 5.4}}}, {"quantity": "the guest's mean stiffness against being moved alone, as a change in per cent from that of the atom that it replaces", "methods_and_checks": ["Each value is from VASP's force constants in that method, our T-matrix for one defect, and phono3py's Boltzmann equation, with our own sum over the three lowest branches. HSE06 and PBEsol take part of their force constants from r²SCAN, so the three aren't independent. Scattering by free carriers is left out, and for dopants that give them the measured added resistivity is typically four times r²SCAN's. For other impurities r²SCAN's is typically off by a factor of 1.6, either way. Both missed our pass mark of 1.5."], "members": [{"member": "P", "r²SCAN": 16.0, "HSE06": 19.0, "PBEsol": 17.0}, {"member": "K", "r²SCAN": -63.0, "HSE06": -65.0}, {"member": "Ca", "r²SCAN": -56.0, "HSE06": -58.0, "PBEsol": -56.0}, {"member": "V", "r²SCAN": 6.0, "HSE06": 6.0, "PBEsol": 7.0}, {"member": "Cr", "r²SCAN": -5.0}, {"member": "Mn", "r²SCAN": -14.0, "HSE06": -22.0, "PBEsol": -12.0}, {"member": "Fe", "r²SCAN": -20.0, "HSE06": -27.0}, {"member": "Co", "r²SCAN": -18.0, "HSE06": -16.0, "PBEsol": -18.0}, {"member": "As", "r²SCAN": 9.0, "HSE06": 11.0, "PBEsol": 8.0}, {"member": "Y", "r²SCAN": -35.0}, {"member": "Nb", "r²SCAN": 14.0, "HSE06": 14.0, "PBEsol": 15.0}, {"member": "Rh", "r²SCAN": -24.0, "HSE06": -22.0, "PBEsol": -23.0}, {"member": "Cd", "r²SCAN": -53.0, "HSE06": -53.0, "PBEsol": -50.0}, {"member": "Sb", "r²SCAN": 13.0, "HSE06": 14.0, "PBEsol": 12.0}, {"member": "Ta", "r²SCAN": 30.0, "HSE06": 29.0, "PBEsol": 31.0}, {"member": "W", "note": "It's rough in r²SCAN and HSE06, for a reason that its own record gives.", "r²SCAN": 16.0, "HSE06": 17.0}, {"member": "Re", "r²SCAN": 10.0, "HSE06": 9.0, "PBEsol": 9.0}, {"member": "Ir", "r²SCAN": -12.0, "HSE06": -10.0, "PBEsol": -10.0}, {"member": "Pt", "note": "It's rough in r²SCAN, for a reason that its own record gives.", "r²SCAN": -32.0}, {"member": "Bi", "r²SCAN": 5.0, "HSE06": 6.0, "PBEsol": 4.0}], "agreement": {"margin": 2.0, "all methods": {"on_each_member's_sign": {"agree": 17, "disagree": 0}, "on_each_pair's_order": {"agree": 123, "disagree": 2, "too_close_to_tell": 11}}, "HSE06 against r²SCAN": {"on_each_member's_sign": {"agree": 17, "disagree": 0}, "on_each_pair's_order": {"agree": 125, "disagree": 2, "too_close_to_tell": 9}, "mean_difference": -0.412, "mean_absolute_difference_as_percent_of_the_mean_size": 9.2, "mean_absolute_difference_in_changes_between_members_as_percent_of_their_mean_size": 10.1}, "PBEsol against r²SCAN": {"on_each_member's_sign": {"agree": 14, "disagree": 0}, "on_each_pair's_order": {"agree": 84, "disagree": 0, "too_close_to_tell": 7}, "mean_difference": 0.571, "mean_absolute_difference_as_percent_of_the_mean_size": 5.7, "mean_absolute_difference_in_changes_between_members_as_percent_of_their_mean_size": 5.1}}}]}